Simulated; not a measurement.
{"formula": "Mg2Pt3Si2", "space_group": "R3m", "property": "optical response and colour of a metal", "method": {"name": "r²SCAN", "program": "dft", "known_error": "In our tests on 21 metals, its reflectance near 633 nm missed the measured one by 4 percentage points in the median, but by 19 to 28 in copper, TiN and AuAl₂, and in an earlier test by 38 in VN."}, "notes": ["The spectrum is that of independent particles, without local fields or spin–orbit coupling. The free electrons' damping isn't calculated, but taken as 0.1 eV. The transitions between bands are smeared by 0.1 eV, and their lifetimes, which would smooth peaks and dips, are left out.", "A reflectance is a flat surface's at normal incidence, and the colour is that of its mirror reflection in daylight. They and ε are means over polarisations. The film is free-standing and has that mean ε, and the sunlight is AM1.5G. The sphere is far smaller than the wavelength, and a value for a range is a mean over photon energy. The dip is the lowest clear local minimum from 390 to 750 nm, and its place is only rough.", "The lowest plasmon is taken as the first energy at which ε₁ rises through zero with an ε₂ under 2, or under 5 if that zero is sharp. The strongest peak of energy loss can lie far higher. Over 8 eV ε₁ often grazes zero, so the plasmon can be many eV wide, and another zero could have counted. Its energy hasn't been tested against measurement."], "values": {"unscreened_plasma_energy_of_free_electrons_eV": 5.0, "least_unscreened_plasma_energy_over_polarisations_eV": 4.5, "polarisation_of_plasmon_and_onset": "across c", "lowest_plasmon_eV": 18.47, "interband_onset_eV": null, "reflectance_percent": {"450 nm": 37, "550 nm": 53, "633 nm": 59, "650 nm": 60}, "permittivity_at_633_nm": {"ε1": -6.5, "ε2": 15}, "dip_in_reflectance": {"wavelength_nm": 400, "reflectance_percent": 34}, "interband_ε2": {"0.5 eV": 61, "0.75 eV": 44, "1 eV": 26, "1.25 eV": 19, "1.5 eV": 17, "2 eV": 14, "3 eV": 7.8, "5 eV": 7.0}, "plasmonic_quality_−ε1/ε2_at_633_nm": 0.43, "colour_CIELAB": {"L*": 78, "a*": -1, "b*": 17, "C*": 17}, "sunlight_absorbed_by_an_opaque_piece_percent": 40, "daylight_through_a_10_nm_film_percent": 36, "width_of_hyperbolic_range_eV": 0.0, "absorption_of_a_small_sphere_in_water_um2_per_um3": {"400 to 700 nm": 23, "700 to 1350 nm": 6.3}, "mean_interband_ε2_from_800_to_2500_nm": 31}, "structure": {"cell": {"a": 4.284, "c": 20.717}, "sites": [["Mg", "3a", 0, 0, 0], ["Mg", "3a", 0, 0, 0.4826], ["Pt", "3a", 0, 0, 0.1217], ["Pt", "3a", 0, 0, 0.6175], ["Pt", "3a", 0, 0, 0.8703], ["Si", "3a", 0, 0, 0.2454], ["Si", "3a", 0, 0, 0.7411]], "relaxed_in": "r²SCAN", "starting_structure": "a calculated one from the Open Quantum Materials Database"}, "ground_state": {"method": "r²SCAN", "program": "dft", "energy_above_hull_meV_per_atom": 165, "magnetic_order": "none"}, "notes_on_the_results": {"notes": ["The free electrons' plasma energy is 5.00 eV (5.2 across c and 4.5 along c). The plasmon is given for light polarised across c, where the crystal conducts best. That polarisation's ε₁ first rises through zero at 2.62 eV, but with an ε₂ of 7.3 that is too damped to count as a plasmon. The lowest zero that is sharp, or has little loss, is the plasmon at 18.47 eV.", "Up to 8 eV, the mean ε₂ of the transitions between bands has a local peak of 11 at 3.6 eV. For light polarised across c, the ε₂ of the transitions between bands is already over 1 at 0.3 eV, the lowest energy that is looked at, so no onset is given. A clear window, in which it stays under 1 just above the plasmon, is looked for only where the plasmon lies under 5 eV.", "At 633 nm, depending on the polarisation, it reflects 58% across c and 61% along c, a contrast of 3 points.", "Between 0.5 and 5 eV, a small sphere of it in water absorbs with its most prominent peak at 2.54 eV, where its cross-section for each volume is 31 μm² per μm³ and ε is −0.95 + 7.5i for the polarisation that absorbs most. By 5 eV that cross-section has risen further, to 60. The sphere's plasmon needs ε₁ near −3.5 and a small ε₂.", "From 5.94 eV to 6.88 eV, ε₁ is negative for one polarisation and positive for another, and that is the widest of several such stretches. But to count as hyperbolic it has to be larger in size than ε₂ in both, and no such range is 0.05 eV wide. Within that stretch it comes nearest at 6.20 eV, where ε is −0.31 + 6.4i across c and 1.2 + 5.7i along c."]}, "run_times": {"this_property": ["r²SCAN single point with independent-particle optics (7 atoms, 500 k-points, 91 bands, k·p interpolation between the k-points): 57 s on 4 vCPUs (Intel Xeon)."]}}